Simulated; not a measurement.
{"formula": "TiMo2Cr2", "space_group": "Cmcm", "property": "relaxed structure and formation energy", "method": {"name": "r²SCAN", "program": "dft", "known_error": "On magnetic metals in our tests, it missed measured formation enthalpies by 0.08 eV per atom and volumes by 2% on average. Its competing phases and elements may have used any of our builds. Put on one zero, their energies agreed within 0.13 meV per atom in nine of ten, but about one magnetic run in fifty ended in another state."}, "notes": ["A learned potential took the relaxation's first steps, and DFT finished it. No distortion of lower symmetry was looked for, except any that an order of spins or orbitals brings, so the crystal may be unstable against one.", "The hull is built from a list of measured and predicted phases of these elements, in the same method. Most of those were relaxed by a learned potential and then loosely by DFT, which in a few left the potential's cell as it was.", "In our tests the cohesive energies of 22 transition metals missed by 0.4 eV per atom on average, and a compound carries its elements' errors in proportion.", "The states at the Fermi level are averaged over about 0.1 eV.", "A label such as Mo1 counts that element's sites, in the structure's order.", "The formation energy is relative to ω-Ti (lower in r²SCAN than its usual form), bcc Mo and antiferromagnetic bcc Cr.", "Our list of phases has no other structure of this formula, so none was compared.", "r²SCAN puts the magnetic metals Cr, Fe and Co too low in energy beside many of their compounds, so one that has been made can seem unstable, most of all where that element is among its competing phases. In our tests, the formation energies of CoSb, Co₂P, Zr₂Co, HfCo₂, FeGe, FeSi and Cr₃Si lay about 0.1 to 0.2 eV per atom above measured ones, but those of Pt's alloys with Cr or Fe (CrPt₃, FePt, FePt₃ and Fe₃Pt) lay about as far below.", "r²SCAN can give a metal moments that are too large, or that the real one lacks, and can choose the wrong order."], "structure": {"cell": {"a": 3.039, "b": 21.461, "c": 4.341}, "sites": [["Ti", "4c", 0, 0.1464, 0.25], ["Mo", "4c", 0, 0.7535, 0.25], ["Mo", "4c", 0, 0.95, 0.25], ["Cr", "4c", 0, 0.3522, 0.25], ["Cr", "4c", 0, 0.5469, 0.25]], "relaxed_in": "r²SCAN", "before_relaxation": {"source": "a calculated one from the Alexandria database", "space_group": "Cmcm", "cell": {"a": 3.046, "b": 21.389, "c": 4.355}, "sites": [["Ti", "4c", 0, 0.1457, 0.25], ["Mo", "4c", 0, 0.7539, 0.25], ["Mo", "4c", 0, 0.9505, 0.25], ["Cr", "4c", 0, 0.3519, 0.25], ["Cr", "4c", 0, 0.5473, 0.25]]}}, "values": {"formation_energy_eV_per_atom": 0.083, "energy_above_hull_meV_per_atom": 171, "cohesive_energy_eV_per_atom": 4.5, "band_gap_eV": 0.0, "states_at_fermi_level_per_eV_per_atom": 0.71, "unenhanced_sommerfeld_coefficient_mJ_per_K2_per_mol_of_atoms": 1.67, "density_g_per_cm3": 8.07, "volume_Å3_per_atom": 14.15, "magnetic_order": "ferrimagnetic", "kind_of_order_is_decided_in_this_method": true, "net_moment_μB_per_formula_unit": 0.86, "dimensions_of_bonding": 3, "is_polar": false, "nearest_neighbours_Å": {"Mo–Cr": 2.58, "Ti–Cr": 2.62}, "neighbours": {"Ti": "6 Cr (2 at 2.62 and 4 at 2.65 Å), 6 Mo (2 at 2.75, 2 at 3.00 and 2 at 3.05 Å) and 2 Ti at 3.04 Å", "Mo1": "4 Cr (2 at 2.61 and 2 at 3.14 Å), 6 Mo (4 at 2.65 and 2 at 3.04 Å) and 4 Ti (2 at 2.75 and 2 at 3.05 Å)", "Mo2": "8 Cr (2 at 2.58, 2 at 2.59 and 4 at 2.65 Å), 2 Ti at 3.00 Å and 4 Mo (2 at 3.04 and 2 at 3.05 Å)", "Cr1": "6 Mo (2 at 2.59, 2 at 2.61 and 2 at 3.14 Å), 4 Ti at 2.65 Å and 4 Cr (2 at 3.04 and 2 at 3.07 Å)", "Cr2": "6 Mo (2 at 2.58 and 4 at 2.65 Å), 2 Ti at 2.62 Å and 6 Cr (2 at 2.96, 2 at 3.04 and 2 at 3.07 Å)"}, "lowest_mixture_of_other_formulas": [{"formula": "TiMo2", "space_group": "I4/mmm", "share_of_atoms": 0.6, "formation_energy_eV_per_atom": -0.147, "structure_is_from": "OQMD"}, {"formula": "Cr", "share_of_atoms": 0.4}], "energy_above_that_mixture_meV_per_atom": 171}, "run_times": {"relaxation_and_ground_state": ["The learned potential PET-OMat, first guess at the structure, which DFT may not use (10 atoms): 10 s on 4 vCPUs (AMD EPYC).", "r²SCAN single point, 5 runs (10 atoms, spin-polarised): from 68 s (80 k-points) to 3.9 min (336 k-points, light settings) on 4 vCPUs (Intel Xeon), summing to 13 min.", "r²SCAN single point, 10 runs (spin-polarised, light settings): from 30 s (10 atoms, 336 k-points) to 3.6 min (20 atoms, 168 k-points) on 16 vCPUs, summing to 22 min.", "r²SCAN relaxation, 8 runs: from 18 s (10 atoms, 384 k-points, 6 steps) to 1.9 min (10 atoms, 720 k-points, spin-polarised, 5 steps) on 16 vCPUs, summing to 8.4 min.", "r²SCAN single point, 19 runs (10 atoms, light settings): from 19 s (336 k-points) to 1.8 min (336 k-points, spin-polarised) on 4 vCPUs (Intel Xeon), summing to 22 min.", "r²SCAN single point, 26 runs (spin-polarised): from 8 s (10 atoms, 336 k-points, light settings) to 66 s (20 atoms, 400 k-points) on 16 vCPUs, summing to 11 min.", "r²SCAN relaxation (10 atoms, 336 k-points, spin-polarised, 10 steps): 7.5 min on 16 vCPUs (Intel Xeon).", "r²SCAN single point with band energies (10 atoms, 720 k-points, bands at 346 k-points, spin-polarised): 18 s on 16 vCPUs (AMD EPYC).", "Together these used 15 vCPU-hours."]}}